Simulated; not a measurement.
{"formula": "Ba3GaSb3", "space_group": "Pnma", "property": "Mössbauer parameters", "of": {"nucleus": "121Sb"}, "method": {"name": "r²SCAN+rVV10", "program": "dft", "known_error": "In our tests its isomer shifts missed 16 measured ones by 0.5 mm/s on average, and its quadrupole couplings missed 83 measured ones of various elements, three of them Sb's, by 10% in the median."}, "notes": ["The parameters are for atoms at rest. Velocities are for the γ ray of 37.13 keV. The coupling is eQVzz, for the ground level's tabulated quadrupole moment Q of −543 mb (Stone, IAEA, INDC(NDS)-0833, 2021). A site's number counts its element's sites in the structure's order.", "The isomer shift is against InSb, from the density at the nucleus by a straight line that is fitted to the measured shifts of 16 sites. In our tests that line put InSb itself at +0.47 mm/s, and not at zero. How well it ranks similar crystals hasn't been tested.", "Spin–orbit coupling is left out, which can move the gradients at and beside Sb. In our tests it moved some heavy elements' by next to nothing, and Bi's in Bi₂Se₃ by over half.", "The remaining notes are on the crystal's structure and ground state.", "Without spin–orbit coupling, a narrow gap in r²SCAN+rVV10 of a compound of Sb, Te, Hg or Tl can be too wide as well as too narrow.", "With spin–orbit coupling a gap in r²SCAN+rVV10 is usually too narrow, so it needn't be nearer the real one than the gap without."], "caution": "The crystal's structure or ground state is in some doubt; see the notes after the results.", "structure": {"cell": {"a": 14.139, "b": 21.175, "c": 7.158}, "sites": [["Ba", "4c", 0.0165, 0.25, 0.176], ["Ba", "4c", 0.2346, 0.25, 0.6995], ["Ba", "8d", 0.0094, 0.0768, 0.7708], ["Ba", "8d", 0.2378, 0.0768, 0.3048], ["Ga", "8d", 0.1264, 0.6634, 0.5153], ["Sb", "4c", 0.2681, 0.25, 0.209], ["Sb", "4c", 0.4809, 0.25, 0.8195], ["Sb", "8d", 0.0126, 0.5897, 0.7304], ["Sb", "8d", 0.241, 0.5898, 0.3014]], "relaxed_in": "r²SCAN+rVV10", "starting_structure": "a calculated one from the Materials Project"}, "values": {"sites": {"Sb1": {"isomer_shift_mm_per_s": 0.69, "quadrupole_coupling_mm_per_s": 10.62, "Vzz_1e21_V_per_m2": -24.2, "asymmetry": 0.5, "Vzz_axis": "at 89° to its shortest bond (to Ga)"}, "Sb2": {"isomer_shift_mm_per_s": 0.68, "quadrupole_coupling_mm_per_s": 10.94, "Vzz_1e21_V_per_m2": -25.0, "asymmetry": 0.5, "Vzz_axis": "at 89° to its shortest bond (to Ga)"}, "Sb3": {"isomer_shift_mm_per_s": 0.82, "quadrupole_coupling_mm_per_s": -12.32, "Vzz_1e21_V_per_m2": 28.1, "asymmetry": 0.13, "Vzz_axis": "towards a neighbouring Ga"}, "Sb4": {"isomer_shift_mm_per_s": 0.8, "quadrupole_coupling_mm_per_s": -11.78, "Vzz_1e21_V_per_m2": 26.9, "asymmetry": 0.07, "Vzz_axis": "towards a neighbouring Ga"}}, "mean_isomer_shift_mm_per_s": 0.77}, "ground_state": {"method": "r²SCAN+rVV10", "program": "dft", "energy_above_hull_meV_per_atom": 0, "magnetic_order": "none"}, "notes_on_the_results": {"notes": ["By Löwdin's projections, Sb2's valence shell holds 1.51 s and 3.74 p electrons, of which the p orbital along the axis of Vzz holds 1.45 electrons, and the two across it 1.15 each on average; Sb3's valence shell holds 1.52 s and 3.87 p electrons, of which the p orbital along the axis of Vzz holds 1.06 electrons, and the two across it 1.41 each on average; Sb4's valence shell holds 1.52 s and 3.87 p electrons, of which the p orbital along the axis of Vzz holds 1.07 electrons, and the two across it 1.40 each on average. These counts move charge from anions to cations, so they compare only between sites with like neighbours, and to about 0.03 electron. In our tests such counts followed large changes of a gradient, but not always those of about 10%. In a few test crystals an s electron was worth about −19 mm/s of shift, and a p electron +1.", "The remaining notes are on the crystal's structure and ground state.", "The ground state's band edges weren't searched for again with spin–orbit coupling, so its gap with that may be too wide."]}, "run_times": {"this_property": ["r²SCAN+rVV10 single point with electric field gradients (56 atoms, 30 k-points): 95 s on 16 vCPUs (AMD EPYC).", "r²SCAN+rVV10 single point (56 atoms, 30 k-points): 3.5 min on 16 vCPUs (AMD EPYC).", "Together these used 81 vCPU-minutes."]}}